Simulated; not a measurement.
{"formula": "RhSi3P2", "space_group": "P1", "property": "band gap under pressure", "method": {"name": "r²SCAN, from cells of slightly less and more volume with the shape and atoms relaxed, at 0 K", "program": "dft", "known_error": "In our tests of r²SCAN on nine mostly stiff crystals without moments, the gap's dE/d ln V was on average 1.0 eV from the measured one and its dE/dP 7 meV per GPa, though a soft crystal's error per GPa can be many times that."}, "values": {"gap_slope_with_pressure_meV_per_GPa": 15.3, "gap_slope_with_log_volume_eV": -1.93, "least_direct_gap_slope_with_log_volume_eV": -2.2, "hydrostatic_bulk_modulus_GPa": 126}, "structure": {"cell": {"a": 5.125, "b": 5.528, "c": 7.534, "alpha": 95.21, "beta": 93.19, "gamma": 109.65}, "sites": [["Rh", "1a", 0, 0, 0], ["Rh", "1a", 0.1243, 0.2476, 0.3936], ["Si", "1a", 0.1931, 0.7245, 0.8249], ["Si", "1a", 0.3357, 0.997, 0.2256], ["Si", "1a", 0.4802, 0.2779, 0.6365], ["Si", "1a", 0.6973, 0.6106, 0.083], ["Si", "1a", 0.778, 0.2464, 0.1697], ["Si", "1a", 0.8144, 0.8725, 0.4949], ["P", "1a", 0.3173, 0.3875, 0.8951], ["P", "1a", 0.4303, 0.6513, 0.3089], ["P", "1a", 0.6288, 0.9687, 0.7512], ["P", "1a", 0.9189, 0.523, 0.5692]], "relaxed_in": "r²SCAN", "starting_structure": "a calculated one from the Alexandria database"}, "ground_state": {"method": "r²SCAN", "program": "dft", "energy_above_hull_meV_per_atom": 75, "band_gap_eV": 0.6, "magnetic_order": "none"}, "notes_on_the_results": {"notes": ["With 2% less and more volume (steps of 0.02 in ln V), and the shape and atoms relaxed, the pressure changes by +2.65 and −2.41 GPa, which is a bulk modulus of 126 GPa. Each 1% of volume changes a by 0.26%, b by 0.28% and c by 0.43%, and the angles too.", "The r²SCAN gap changes by +39 meV when squeezed and by −38 meV when stretched, so dE/d ln V is −1.93 eV and dE/dP is 15.3 meV per GPa.", "The least direct gap changes by +45 meV when squeezed and by −43 meV when stretched, so its dE/d ln V is −2.20 eV and its dE/dP is 17.4 meV per GPa.", "The remaining notes are on the crystal's structure and ground state.", "At its size, the gap in r²SCAN is typically 20 to 40% too narrow, by our tests, and can be under half the real one."]}, "run_times": {"this_property": ["r²SCAN relaxation in a fixed cell, 9 runs (12 atoms, 216 k-points): from 14 s (1 step) to 36 s (5 steps) on 16 vCPUs (AMD EPYC), summing to 4.1 min.", "r²SCAN single point with band energies, 3 runs (12 atoms, 120 k-points, bands at 90 k-points): 9 to 12 s each on 16 vCPUs (AMD EPYC), summing to 33 s.", "Together these used 74 vCPU-minutes."]}}